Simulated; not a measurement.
{"formula": "ZnTi6N4", "space_group": "Cmcm", "property": "surface energy and work function", "of": {"face": "(1 3 0)", "termination": "half a plane of Zn, with 3 Ti at 0.26 Å beneath it as cut"}, "method": {"name": "r²SCAN on a slab", "program": "dft", "known_error": "In our r²SCAN tests, work functions were 0.2 eV too low on average and up to 0.7 (37 faces of 16 crystals), and five elements' mean surface energies within 21% of measurement; compounds' are untested."}, "notes": ["The surface stress is rough: in our test on one face of a metal, it went from 0.8 to 1.9 N/m with the mesh and the thickness.", "The cut leaves half of one plane on each side, and a face that ends in a whole plane can have very different values.", "The slab is bare and stoichiometric. A learned potential (PET-OMat) chose its cut and starting positions, from which r²SCAN relaxed it. A reconstruction may have been missed, and no other thickness was tried."], "values": {"surface_energy_J_per_m2": 1.75, "work_function_eV": 3.5, "tensile_surface_stress_averaged_over_directions_N_per_m": 3.0, "outer_atoms_move_out_from_slab_middle_A": {"Zn": 0.14}}, "structure": {"cell": {"a": 3.057, "b": 10.205, "c": 15.853}, "sites": [["Zn", "4c", 0, 0.1619, 0.25], ["Ti", "4a", 0, 0, 0], ["Ti", "4c", 0, 0.8605, 0.25], ["Ti", "8f", 0, 0.2791, 0.0792], ["Ti", "8f", 0, 0.464, 0.6474], ["N", "8f", 0, 0.0915, 0.6211], ["N", "8f", 0, 0.3619, 0.5395]], "relaxed_in": "r²SCAN", "starting_structure": "a calculated one from the Alexandria database", "slab": {"atoms": 110, "thickness_A": 11.4, "surface_cell": {"a": 6.86, "b": 15.85, "gamma": 90.0}}}, "ground_state": {"method": "r²SCAN", "program": "dft", "energy_above_hull_meV_per_atom": 25, "magnetic_order": "none"}, "notes_on_the_results": {"notes": ["The cut breaks 38.6 Ti–Ti (2.82 to 3.22 Å), 14.7 Ti–N (2.05 to 2.19 Å) and 7.4 Zn–Ti (2.54 to 3.08 Å) bonds per nm², for the two new faces together.", "Another cut of this face gives 1.92 J/m², as the mean of its two sides."]}, "run_times": {"this_property": ["The learned potential PET-OMat, first guess at the structure, which DFT may not use (22 atoms): 8 s on 4 vCPUs (AMD EPYC).", "The learned potential PET-OMat, screening and relaxations of candidate slabs, 4 runs: from 46 s (at most 200 atoms, 1 face) to 2.3 min (at most 112 atoms, 13 faces) on 16 vCPUs, summing to 5.6 min.", "r²SCAN relaxation in a fixed cell (110 atoms, 18 k-points, cell with vacuum, 8 steps): 14 s on one H100 GPU.", "r²SCAN relaxation in a fixed cell (110 atoms, 18 k-points, cell with vacuum, 5 steps): 3.1 min on 16 vCPUs (AMD EPYC).", "r²SCAN single point (110 atoms, 32 k-points, cell with vacuum): 10 s on one H100 GPU.", "r²SCAN single point, 2 runs (22 atoms): 1.8 min (928 k-points) and 5.8 min (990 k-points) on 4 vCPUs.", "r²SCAN single point (110 atoms, 32 k-points, cell with vacuum): 2.9 min on 16 vCPUs (AMD EPYC).", "r²SCAN relaxation in a fixed cell, 2 runs (cell with vacuum): 2.2 min (22 atoms, 84 k-points, 7 steps) and 2.4 min (66 atoms, 36 k-points, 5 steps) on 16 vCPUs (Intel Xeon).", "r²SCAN single point, 3 runs: from 35 s (22 atoms, 936 k-points) to 2.9 min (66 atoms, 72 k-points, cell with vacuum) on 16 vCPUs, summing to 5.6 min.", "Together these used 6.3 vCPU-hours and 24 s of an H100.", "These runs were for 4 cuts of its faces together."]}}